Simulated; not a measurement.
{"formula": "CaCuIn", "space_group": "Pnma", "property": "optical response and colour of a metal", "method": {"name": "r²SCAN", "program": "dft", "known_error": "In our tests on 21 metals, its reflectance near 633 nm missed the measured one by 4 percentage points in the median, but by 19 to 28 in copper, TiN and AuAl₂, and in an earlier test by 38 in VN."}, "notes": ["The spectrum is that of independent particles, without local fields or spin–orbit coupling. The free electrons' damping isn't calculated, but taken as 0.1 eV. The transitions between bands are smeared by 0.1 eV, and their lifetimes, which would smooth peaks and dips, are left out.", "A reflectance is a flat surface's at normal incidence, and the colour is that of its mirror reflection in daylight. They and ε are means over polarisations. The film is free-standing and has that mean ε, and the sunlight is AM1.5G. The sphere is far smaller than the wavelength, and a value for a range is a mean over photon energy.", "r²SCAN puts the filled d bands of Cu too high, so any transitions from them begin too low, in a true metal by some tenths of an eV.", "The lowest plasmon is taken as the first energy at which ε₁ rises through zero with an ε₂ under 2, or under 5 if that zero is sharp. The strongest peak of energy loss can lie far higher. Over 8 eV ε₁ often grazes zero, so the plasmon can be many eV wide, and another zero could have counted. Its energy hasn't been tested against measurement."], "values": {"unscreened_plasma_energy_of_free_electrons_eV": 3.68, "least_unscreened_plasma_energy_over_polarisations_eV": 3.09, "polarisation_of_plasmon_and_onset": "along b", "lowest_plasmon_eV": 11.48, "interband_onset_eV": null, "reflectance_percent": {"450 nm": 62, "550 nm": 63, "633 nm": 63, "650 nm": 62}, "permittivity_at_633_nm": {"ε1": -7.8, "ε2": 22}, "interband_ε2": {"0.5 eV": 43, "0.75 eV": 43, "1 eV": 40, "1.25 eV": 32, "1.5 eV": 27, "2 eV": 21, "3 eV": 8.0, "5 eV": 4.3}, "plasmonic_quality_−ε1/ε2_at_633_nm": 0.36, "colour_CIELAB": {"L*": 83, "a*": 0, "b*": 1, "C*": 1}, "sunlight_absorbed_by_an_opaque_piece_percent": 37, "daylight_through_a_10_nm_film_percent": 24, "width_of_hyperbolic_range_eV": 0.0, "absorption_of_a_small_sphere_in_water_um2_per_um3": {"400 to 700 nm": 19, "700 to 1350 nm": 4.8}, "mean_interband_ε2_from_800_to_2500_nm": 37}, "structure": {"cell": {"a": 7.272, "b": 4.503, "c": 8.084}, "sites": [["Ca", "4c", 0.0249, 0.25, 0.1812], ["Cu", "4c", 0.2853, 0.25, 0.8788], ["In", "4c", 0.1558, 0.25, 0.5634]], "relaxed_in": "r²SCAN", "starting_structure": "a calculated one from the Alexandria database"}, "ground_state": {"method": "r²SCAN", "program": "dft", "energy_above_hull_meV_per_atom": 30, "magnetic_order": "none"}, "notes_on_the_results": {"notes": ["The free electrons' plasma energy is 3.68 eV (3.1 along a, 4.0 along b and 3.9 along c). The plasmon is given for light polarised along b, where the crystal conducts best. That polarisation's ε₁ first rises through zero at 0.90 eV, but with an ε₂ of 35 that is too damped to count as a plasmon. The lowest zero that is sharp, or has little loss, is the plasmon at 11.48 eV.", "For light polarised along b, the ε₂ of the transitions between bands is already over 1 at 0.3 eV, the lowest energy that is looked at, so no onset is given. A clear window, in which it stays under 1 just above the plasmon, is looked for only where the plasmon lies under 5 eV.", "At 633 nm, by axis, ε is −14 + 24i along a, −9.8 + 20i along b and 0.01 + 21i along c. Depending on the polarisation, it reflects 69% along a, 65% along b and 54% along c, a contrast of 14 points by the unrounded values.", "The absorption of a small sphere of it in water has no strong, clear peak between 0.5 and 5 eV, but rises to 113 μm² per μm³ by 5 eV. The sphere's plasmon needs ε₁ near −3.5 and a small ε₂.", "From 0.49 eV to 1.12 eV, ε₁ is negative for one polarisation and positive for another, and that is the widest of several such stretches. But to count as hyperbolic it has to be larger in size than ε₂ in both, and no such range is 0.05 eV wide. Within that stretch it comes nearest at 0.61 eV, where ε is 18 + 39i along a, −12 + 42i along b and −24 + 55i along c."]}, "run_times": {"this_property": ["r²SCAN single point with independent-particle optics (12 atoms, 224 k-points, 112-point k-mesh for the optics, 181 bands, k·p interpolation between the k-points): 2.1 min on 4 vCPUs (AMD EPYC)."]}}